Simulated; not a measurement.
{"formula": "NaMn(SCN)3·3H2O", "space_group": "P-3", "property": "refractive index and optical absorption", "method": {"name": "r²SCAN+rVV10 by independent particles, moved to HSE06's gap, without excitons, local fields, phonons or spin–orbit coupling", "program": "dft", "known_error": "We have no test on magnets, and in our tests on 54 other crystals with direct gaps over 1.2 eV, it missed the refractive index measured below the gap by 3% on average."}, "notes": ["In a magnet one shift for all transitions is crude, and those within an ion's own shell, which colour many such crystals, are missing. Local fields would lower the index and the absorption most for light polarised perpendicular to its layers. In our tests on four layered semiconductors, that index less the one within the layers was 0.2 to 0.6 too high, so a large birefringence may be half the real one, and a small one many times too small or of the wrong sign.", "The onsets share the error of HSE06's gap. We have no test on such salts of divalent manganese, and in our tests on ten ionic halides without moments, to which it gave 4 to 6 eV, HSE06 was 1.1 to 2.6 eV narrower than the measured band gap.", "The remaining notes are on the crystal's structure and ground state.", "Without a U, the gap in r²SCAN+rVV10 of a compound with moments on an open d shell can be several times too narrow.", "r²SCAN+rVV10 can choose the wrong magnetic order, or give one to a crystal that really has none."], "structure": {"cell": {"a": 9.952, "c": 6.155}, "sites": [["Na", "1a", 0, 0, 0], ["Na", "1b", 0, 0, 0.5], ["Mn", "2d", "1/3", "2/3", 0.0311], ["C", "6g", 0.0248, 0.4166, 0.782], ["O", "6g", 0.0214, 0.8306, 0.7582], ["N", "6g", 0.147, 0.4835, 0.8665], ["H", "6g", 0.0718, 0.2706, 0.2579], ["H", "6g", 0.1064, 0.8099, 0.7719], ["S", "6g", 0.1432, 0.678, 0.3369]], "relaxed_in": "r²SCAN+rVV10", "starting_structure": "a measured one from the Crystallography Open Database"}, "values": {"refractive_index_at_long_wavelengths": 1.81, "electronic_permittivity": 3.28, "refractive_index_at_589_nm": 1.86, "refractive_index_at_589_nm_by_polarisation": {"across c": 1.93, "along c": 1.72}, "birefringence_at_long_wavelengths": 0.187, "birefringence_at_589_nm": 0.212, "abbe_number": 23, "onset_of_direct_absorption_at_1_per_μm_eV": 4.38, "onset_above_band_gap_eV": 0.0, "onset_of_direct_absorption_at_10_per_μm_eV": 4.4, "direct_absorption_at_589_nm_per_μm": 0, "efficiency_of_an_ideal_solar_cell_0.5_μm_thick_by_direct_absorption_percent": 0.0}, "ground_state": {"method": "r²SCAN+rVV10", "program": "dft", "energy_above_hull_meV_per_atom": 151, "magnetic_order": "antiferromagnetic"}, "notes_on_the_results": {"notes": ["Every transition is moved up by 1.43 eV, which makes the least direct gap 4.38 eV, as in HSE06. That is also its band gap.", "The transition across r²SCAN+rVV10's least direct gap, at Γ, is allowed: its Kane energy 2|p|²/m is 1.16 eV, as a mean over polarisations (1.7 across c and 0.00 along c). That is summed over the 2 transitions within about 0.03 eV of the lowest.", "Some polarisation reaches 1 per μm at 4.38 eV, and at 4.47 eV all of them do, a spread of 0.09 eV. By axis, it is first reached at 4.38 eV across c and 4.47 eV along c.", "Up to 11 eV, the mean ε₂, smoothed, has peaks of 3.0 at 4.5 eV, 3.4 at 5.6 eV and 5.0 at 7.2 eV.", "The remaining notes are on the crystal's structure and ground state.", "Its volume ends 6% smaller than in the measured structure from which it began. The calculation leaves out thermal and zero-point expansion."]}, "run_times": {"this_property": ["HSE06 single point with band energies (40 atoms, 18 k-points, bands at 5 k-points, spin-polarised): 2.7 min on 16 vCPUs (AMD EPYC).", "r²SCAN+rVV10 single point with independent-particle optics, 2 runs (40 atoms, 72 k-points, spin-polarised): 1.9 min (1 k-point for the optics, 72 empty bands) and 14 min (125 empty bands) on 16 vCPUs (AMD EPYC).", "Together these used 5.0 vCPU-hours."]}}